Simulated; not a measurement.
{"fragment": "CH2C(C)N", "formula": "C3H2N", "face": "Al₃Ta(110)", "about": "Part of a network of reactions for the thermal atomic layer deposition of Al3Ta on itself. The slab was cut from the crystal at rev-vdW-DF2's lattice (a = 3.846, c = 8.550 Å), and is 8.1 Å thick, with its lowest 57% of atoms held and Al outermost. In rev-vdW-DF2 it had the lowest surface energy of 23 endings of 9 low-index faces that aren't polar, each in its smallest cell, at chemical potentials midway between those of the film's equilibria with its two neighbouring solids. In rev-vdW-DF2's tests of this slab with Cl, CO and an adatom, a finer k-mesh than the energies' moved an energy of adsorption by up to 0.01 eV (0.7%), a wider cell (where the site was the same) by 0.01 eV (0.6%), and more held layers by 0.04 eV (2.3%), where the percentages are of those energies' mean size.", "method": "Plane-wave PAW DFT. rev-vdW-DF2 made the structures and vibrations, from starts that learned potentials proposed, and r²SCAN+rVV10, optB88-vdW and RPBE are single points on those structures. optB88-vdW is close kin to rev-vdW-DF2, so their agreement shows little, and RPBE has no dispersion, so it binds large fragments too weakly. A star marks what is adsorbed. Each fragment is alone in its cell on a clean face, where a film that grows is crowded and rough. Energies are electronic, with no zero-point energy unless they say so. The slab is Al66Ta18, with its lowest 48 atoms held, in a cell of 1.40 nm² by 25 Å, with a dipole correction. Its k-mesh is 2×2 shifted for structures and 3×3 for energies, which are extrapolated from a Gaussian smearing of 0.2 eV. Each energy had a search for lower electronic states. rev-vdW-DF2's also tested for a magnet, and the other methods have spin only where it found one. Free molecules and solids were relaxed in rev-vdW-DF2 too, in cells and meshes of their own, and each method has one cutoff for them and the slab. Atoms count as bonded within 1.22 times the sum of their covalent radii plus 0.1 Å, and hollows of different stacking aren't told apart. Wavenumbers are with the slab held still, so by the reduced mass the stretch of a bond to one of its atoms is too low, by up to about half where that atom is much the lighter.", "search": "The learned potential PET-MAD relaxed 112 starts, which were made by docking it at random sites. It then tried 64 changes to the lowest. Another learned potential relaxed 144 more starts. DFT relaxed 2 of the proposed structures.", "known_errors": ["Against 9 binding energies of H, O and small molecules on Ru, Rh and Ir, derived from measurements, the mean absolute error was 0.33 eV (29% of the mean size) in rev-vdW-DF2, 0.49 (43%) in r²SCAN+rVV10, 0.33 (29%) in optB88-vdW and 0.29 (25%) in RPBE. In rev-vdW-DF2, all of them were too strong. RPBE's error is mostly that of NH₃ and two alkanes, which it binds too weakly or not at all. In rev-vdW-DF2, 7 differences between them of over 0.2 eV (0.61 on average) were 25% off, and 100% had the right sign. So rev-vdW-DF2 missed our pass mark (0.2 eV and 25%, with differences under 50% off and 85% right in sign). Trends between faces are barely tested. No measured case had a halogen, a precursor or a large ligand, or was on Mo or a compound.", "A random 75 early fragments were searched again, about three times as hard and from another seed. In rev-vdW-DF2 that found a state over 0.1 eV lower (3% of a mean formation energy) in 6 of them, by at most 0.8 eV. The larger ones among them had had about 50 to 65 starts on PET-MAD, where later ones have 112."], "first_starts_that_became_something_else_on_PET-MAD": {"cyclo[C(CH2)CN]*": 15, "cyclo[C(N)CCH2]*": 9, "cyclo[C(C)CH2N]*": 3, "CCH2CN*": 1, "others": 1}, "formation_energy_eV": {"reaction": "3 CH4(g) + NH3(g) → CH2C(C)N* + 6.5 H2(g)", "rev-vdW-DF2": 3.78, "r²SCAN+rVV10": 4.43, "optB88-vdW": 3.59, "RPBE": 5.05, "range": "1.46 eV, 35% of their mean size (0.84 eV without RPBE)", "signs": "agree"}, "in_rev-vdW-DF2": {"bonded": "C to 2 Al and 1 Ta; N to 2 Al and 1 Ta", "bonds_to_the_slab_Å": {"C1–Al(s)": [1.95, 1.95], "C1–Ta(s)": [2.31], "N6–Al(s)": [1.87, 1.87], "N6–Ta(s)": [2.36]}, "own_bonds_Å": {"C1–C2": 1.46, "C2–C3": 1.35, "C3–H4": 1.09, "C3–H5": 1.09, "C2–N6": 1.45}, "bader_charge_e": -3.27, "bader_charges_e": {"C1": -1.71, "C2": 0.31, "C3": -0.07, "H4": 0.02, "H5": 0.03, "N6": -1.83}, "work_function_eV": {"clean": 4.01, "with_it": 4.16}, "d_band_centre_of_the_bonded_atoms_when_clean_eV": 0.47, "largest_move_of_a_slab_atom_Å": 0.19, "wavenumbers_cm-1": "60 194 298 306 433 497 535 556 653 709 791 930 980 1170 1353 1556 3055 3150", "poses_and_their_eV_above_it_on_the_structures_mesh": [["C to 2 Al and 1 Ta; N to 2 Al and 1 Ta", 0.0], ["C to 2 Al and 1 Ta; C to 1 Ta; C to 1 Al; N to 2 Al and 1 Ta", 0.16]], "structure_Å": "C1 0.00 0.00 0.83; C2 0.00 -1.20 1.66; C3 -0.01 -1.32 3.00; H4 -0.01 -2.30 3.48; H5 -0.01 -0.43 3.63; N6 0.01 -2.35 0.78; Ta(s) 0.00 -1.10 -1.21; Al(s) -1.46 1.09 0.15; Al(s) 1.46 1.09 0.14; Al(s) 1.49 -3.24 0.07; Al(s) -1.48 -3.24 0.07"}, "run_times": ["a search for a fragment's poses with the learned potential PET-MAD (90 atoms): 491 s on 16 vCPUs (AMD EPYC).", "relaxations with a learned potential, and not DFT (90 atoms): 18 s on one shared H100.", "rev-vdW-DF2 relaxation of a slab, 3 runs (84 to 90 atoms): 35 to 473 s each on 16 vCPUs (AMD EPYC, Intel Xeon).", "rev-vdW-DF2 single point on a slab, with a search for lower electronic states, 3 runs (84 to 90 atoms): 18 to 240 s each on 16 vCPUs (AMD EPYC).", "r²SCAN+rVV10 single point on a slab, with a search for lower electronic states, 2 runs (84 to 90 atoms): 126 to 233 s each on 16 vCPUs (AMD EPYC, Intel Xeon).", "optB88-vdW single point on a slab, with a search for lower electronic states, 2 runs (84 to 90 atoms): 29 to 61 s each on 16 vCPUs (AMD EPYC).", "RPBE single point on a slab, with a search for lower electronic states, 2 runs (84 to 90 atoms): 28 to 94 s each on 16 vCPUs (AMD EPYC, Intel Xeon).", "rev-vdW-DF2 force constants of an adsorbate by finite differences in the DFT code (90 atoms): 939 s on 16 vCPUs (Intel Xeon)."]}